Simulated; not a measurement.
{"formula": "Mg3(TeO3)2Br2", "space_group": "C2/m", "property": "effective masses", "method": {"name": "r²SCAN+rVV10 without spin–orbit coupling or phonons, as the bare bands' conductivity masses, averaged over each edge's carriers at 300 K", "program": "The DFT code and BoltzTraP2 26.3.1", "known_error": "We have no test on bands as narrow as its holes', whose masses depend strongly on the functional, and whose real carriers often hop as small polarons, while in our tests the electrons' masses of 12 semiconductors were 8% off HSE06's."}, "notes": ["The layers lie in the ab plane.", "A carrier's mass is the harmonic mean over directions.", "The distance to the next band is the least at one k-point, among the states within 0.1 eV of the edge.", "Spin–orbit coupling on its heavy atoms can change the masses markedly.", "Coordinates of k are in the reciprocal axes of the conventional cell.", "The remaining notes are on the crystal's structure and ground state.", "The gap in r²SCAN+rVV10 is typically 20 to 30% too narrow, by our tests."], "structure": {"cell": {"a": 9.495, "b": 6.49, "c": 8.055, "beta": 112.03}, "sites": [["Mg", "2a", 0, 0, 0], ["Mg", "4i", 0.4375, 0, 0.1456], ["Te", "4i", 0.1495, 0, 0.7336], ["Br", "4i", 0.2774, 0, 0.3559], ["O", "4i", 0.3562, 0, 0.8714], ["O", "8j", 0.0839, 0.1951, 0.862]], "relaxed_in": "r²SCAN+rVV10", "starting_structure": "a calculated one, made by putting other elements into a structure from the Materials Project or the Crystallography Open Database and relaxing it with the learned potential PET-OMat"}, "values": {"electron_mass_mₑ": 0.76, "electron_masses_by_direction_mₑ": {"along b": 0.45, "at 6° from the normal to the ab plane": 0.96, "at 6° from a": 1.5}, "electron_mass_within_layers_mₑ": 0.68, "electron_density_of_states_mass_mₑ": 1.3, "effective_density_of_conduction_states_at_300_K_per_cm3": 3.8e+19, "conduction_bottom_at": "near k = (0, 0.36, 0)", "distance_to_the_next_conduction_band_eV": 0.83, "hole_mass_mₑ": 3.8, "hole_masses_by_direction_mₑ": {"along [101]": 2.4, "along b": 4.9, "at 11° from [10−1]": 6.0}, "hole_mass_within_layers_mₑ": 4.2, "hole_density_of_states_mass_mₑ": 6.2, "effective_density_of_valence_states_at_300_K_per_cm3": 3.9e+20, "valence_top_at": "near k = (0, 0.57, 0)", "distance_to_the_next_valence_band_eV": 0.09}, "ground_state": {"method": "r²SCAN+rVV10", "program": "dft", "energy_above_hull_meV_per_atom": 10, "magnetic_order": "none"}, "run_times": {"this_property": ["r²SCAN+rVV10 single point with band energies, 5 runs (13 atoms, 48 k-points): from 4 s (bands at 72 k-points) to 21 s (bands at 320 k-points) on 16 vCPUs, summing to 70 s.", "r²SCAN+rVV10 single point with band energies (13 atoms, 48 k-points, bands at 2 k-points): 12 s on 4 vCPUs (Intel Xeon).", "BoltzTraP2, band interpolation and Boltzmann transport (13 atoms, 6 bands, 582 irreducible k-points): 6 s on 4 vCPUs (AMD EPYC).", "Together these used 20 vCPU-minutes."]}}